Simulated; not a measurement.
{"formula": "Ca(OH)2", "space_group": "P-3m1", "property": "the elastic constants, and the bulk, shear and Young's moduli", "method": {"name": "small strains, starting from the crystal as relaxed in vdW-DF2", "program": "VASP 6.6.1", "run_in": "vdW-DF2", "as_run": ["VASP strained the relaxed crystal, in vdW-DF2."], "by_quantity": ["bulk modulus: vdW-DF2, Hill's mean"], "in_general": "The cell is strained slightly along each independent direction, its atoms are relaxed, and the elastic constants are read from the stresses, in the ground state's own method and magnetic order. The moduli are Hill's means for a dense polycrystal at 0 K. They say how a perfect crystal gives at first, and nothing of when it yields or breaks. Our DFT code, VASP or ABINIT gives the forces and stresses, and our own scripts fit the constants to them. Outside our DFT code they also relax the atoms, and they correct VASP's stress for its cutoff."}, "notes": ["VASP strained the relaxed crystal, in vdW-DF2."], "caution": "Some of these results are doubtful; see the notes after them.", "values": {"bulk_modulus_in_GPa": 33, "shear_modulus_in_GPa": 20, "Young's_modulus_in_GPa": 51}, "structure": {"cell": {"a": 3.645, "c": 5.002}, "sites": [["Ca", "1a", 0, 0, 0], ["O", "2d", "1/3", "2/3", 0.2321], ["H", "2d", "1/3", "2/3", 0.426]], "relaxed_in": "vdW-DF2", "starting_structure": "a measured one from the Crystallography Open Database"}, "notes_on_the_results": {"notes": ["Elastic constants in GPa (atoms relaxed under strains of about 1%, x along a and y in the plane of a and b): C₁₁ = 100, C₁₂ = 30.7, C₁₃ = 10.4, C₃₃ = 36.8, C₄₄ = 10.9, C₁₄ = −1.4.", "A polycrystal, by Hill's mean: bulk modulus 33.0 GPa, shear modulus 20.4 GPa, Young's modulus 50.8 GPa, Poisson's ratio 0.24. The crystal is so anisotropic that the mean is only a rough guide, since Reuss's and Voigt's bounds put the shear modulus between 17.2 and 23.7 GPa."]}, "run_times": {"this_calculation": ["The learned potential PET-OMat, finite-difference Hessian to precondition DFT's relaxation, 5 runs (5 atoms): 10 to 12 s each on 4 vCPUs (AMD EPYC), summing to 55 s.", "VASP, vdW-DF2 relaxation in a fixed cell for the elastic constants, 5 runs (5 atoms, 384 k-points): from 20 s (1 step) to 1.7 min (4 steps) on 16 vCPUs, summing to 6.0 min.", "Together these used 1.7 vCPU-hours."]}}